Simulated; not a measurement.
{"formula": "Ti9O17", "space_group": "P-1", "property": "band gap and magnetic moments under pressure", "method": {"name": "r²SCAN+U (U = 1.4 eV on Ti), from cells of slightly less and more volume with the shape and atoms relaxed, at 0 K", "program": "dft", "known_error": "In our tests of r²SCAN on nine mostly stiff crystals without moments, the gap's dE/d ln V was on average 1.0 eV from the measured one and its dE/dP 7 meV per GPa, though a soft crystal's error per GPa can be many times that, and those tests say nothing of a magnet's slopes."}, "notes": ["The remaining notes are on the crystal's structure and ground state.", "r²SCAN+U can choose the wrong magnetic order, or give one to a crystal that really has none.", "A U can give moments to a compound with one d electron that really has none, as it does the metal SrVO₃, and VO₂, whose ions really pair."], "caution": "Some of these results are doubtful; see the notes after them.", "structure": {"cell": {"a": 5.552, "b": 7.138, "c": 14.78, "alpha": 96.51, "beta": 90.69, "gamma": 108.36}, "sites": [["Ti", "1a", 0, 0, 0], ["Ti", "1c", 0, 0.5, 0], ["Ti", "2i", 0.1576, 0.399, 0.7749], ["Ti", "2i", 0.1652, 0.9017, 0.7738], ["Ti", "2i", 0.252, 0.4093, 0.3385], ["Ti", "2i", 0.2609, 0.9103, 0.3436], ["Ti", "2i", 0.2964, 0.3107, 0.5418], ["Ti", "2i", 0.3032, 0.8104, 0.5451], ["Ti", "2i", 0.4192, 0.8027, 0.1174], ["Ti", "2i", 0.4274, 0.3, 0.1101], ["O", "2i", 0.0384, 0.8224, 0.4543], ["O", "2i", 0.0416, 0.1144, 0.7281], ["O", "2i", 0.0503, 0.6304, 0.1252], ["O", "2i", 0.0944, 0.7578, 0.6432], ["O", "2i", 0.1294, 0.2881, 0.0368], ["O", "2i", 0.1412, 0.6156, 0.3065], ["O", "2i", 0.1985, 0.2629, 0.2241], ["O", "2i", 0.2111, 0.0278, 0.8933], ["O", "2i", 0.2851, 0.686, 0.8049], ["O", "2i", 0.2948, 0.0157, 0.0788], ["O", "2i", 0.2924, 0.5317, 0.4772], ["O", "2i", 0.3481, 0.1882, 0.4051], ["O", "2i", 0.351, 0.6625, 0.987], ["O", "2i", 0.384, 0.449, 0.658], ["O", "2i", 0.4663, 0.1131, 0.5694], ["O", "2i", 0.4576, 0.413, 0.8439], ["O", "2i", 0.4885, 0.9487, 0.2495]], "relaxed_in": "r²SCAN+U (U = 1.4 eV on Ti)", "starting_structure": "a measured one from the Crystallography Open Database"}, "values": {"gap_slope_with_pressure_meV_per_GPa": null, "gap_slope_with_log_volume_eV": null, "least_direct_gap_slope_with_log_volume_eV": null, "log_moment_slope_with_log_volume": 0.39, "hydrostatic_bulk_modulus_GPa": 203}, "ground_state": {"method": "r²SCAN+U", "program": "dft", "energy_above_hull_meV_per_atom": 5, "band_gap_eV": 0.61, "magnetic_order": "antiferromagnetic"}, "notes_on_the_results": {"notes": ["With 2% less and more volume (steps of 0.02 in ln V), and the shape and atoms relaxed, in the same magnetic order, the pressure changes by +4.25 and −3.87 GPa, which is a bulk modulus of 203 GPa. Each 1% of volume changes a by 0.36%, b by 0.36% and c by 0.33%, and the angles too.", "The r²SCAN+U gap changes by −46 meV when squeezed and by +20 meV when stretched. Those make no single slope. The squeezed side alone gives a dE/d ln V of 2.32 eV and the stretched side 1.02, and neither counts as a result.", "The least direct gap changes by −24 meV when squeezed and by 0 meV when stretched. Those make no single slope. The squeezed side alone gives a dE/d ln V of 1.21 eV and the stretched side −0.01, and neither counts as a result.", "The integral of the spin density's size, which is 0.08 μB per atom, changes by −0.79% when squeezed and by +0.76% when stretched, so d ln m/d ln V is 0.39."]}, "run_times": {"this_property": ["r²SCAN+U relaxation in a fixed cell, 9 runs (52 atoms, 80 k-points, spin-polarised): from 8.8 min (6 steps) to 16 min (8 steps) on 16 vCPUs, summing to 1.9 h.", "r²SCAN+U single point with band energies, 3 runs (52 atoms, 80 k-points, spin-polarised): from 2.3 min to 3.2 min (both of those: bands at 56 k-points) on 16 vCPUs (AMD EPYC), summing to 8.4 min.", "Together these used 33 vCPU-hours."]}}